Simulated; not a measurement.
{"formula": "MgHg3S4", "space_group": "P-43m", "property": "point defect", "of": {"defect": "Mn on Mg's site"}, "method": {"name": "HSE06 supercell at one k-point, with the atoms held where r²SCAN+rVV10 left them after a search in PBEsol, and corrected for its size", "program": "VASP 6.6.1, with our DFT code for the band gap and the permittivities, and pydefect 0.10.1 for the correction", "known_error": "Twelve levels of V to Ni in five semiconductors, none an oxide or halide, lay 0.2 eV too near the valence band on average and up to 0.75."}, "notes": ["Charges from +3 to −3 were calculated, in a supercell of 48 atoms whose images lie 10.1 Å apart. There, at one mean-value k-point, away from Γ, VASP relaxed 37 defect structures with PBEsol, and then, with r²SCAN+rVV10, the best at each charge that the defect held. A relaxation stops, often at its first step in the second functional, once it is predicted to gain under 4 meV more in the first or 8 meV in the second, and that gain is counted. One that runs out of steps may have up to 50 meV left. The size correction (after Kumagai and Oba) uses a static permittivity of 16.6.", "Where Mn has a partly filled d or f shell, its levels are less sure, since its structures and spins come from semilocal functionals, and a hybrid too can misplace such a shell.", "Only the nearest neighbours are listed, so longer bonds may be left out.", "The remaining notes are on the crystal's structure and ground state.", "Without spin–orbit coupling, a narrow gap in r²SCAN+rVV10 of a compound of Sb, Te, Hg or Tl can be too wide as well as too narrow."], "structure": {"cell": {"a": 5.83}, "sites": [["Mg", "1a", 0, 0, 0], ["Hg", "3c", 0, 0.5, 0.5], ["S", "4e", 0.2422, 0.2422, 0.2422]], "relaxed_in": "r²SCAN+rVV10", "starting_structure": "a calculated one from the Alexandria database"}, "values": {"host_band_gap_eV": 1.37, "stable_charges": [0], "transition_levels": []}, "ground_state": {"method": "r²SCAN+rVV10", "program": "our DFT code", "energy_above_hull_meV_per_atom": 54, "magnetic_order": "none"}, "notes_on_the_results": {"notes": ["VASP then ran HSE06 on seven of the defect's structures and on the perfect cell, with the atoms held. Those are the states that were stable in r²SCAN or might become so, with any other spin that lay lowest in PBEsol but that neither of the two could hold, and the hybrid hasn't tested any other charge. The valence-band top is the perfect cell's highest level, moved by r²SCAN's step from its k-point to the true top, and the gap of 1.4 eV is HSE06's by our DFT code. These values leave out spin–orbit coupling, which narrows the ground state's gap by 0.03 eV.", "The defect is neutral at every Fermi level, with no level found in the gap. No positive state was found to be stable in the gap (though the crossing (+1/0) lies only 0.12 eV inside the valence band). No negative state was found to be stable in the gap.", "Counting from the valence-band top, the study from r²SCAN+rVV10's energies, in the same gap, has (+2/+1) at 0.09 eV; (+1/0) at 0.29 eV.", "At a charge of 0, with five unpaired electrons and 97% of the atoms' spin on one Mn, it has 4 S at 2.41 Å, where Mg had 4 S at 2.45 Å.", "In HSE06 some of the charge is in a band at a charge of −1, −2 and −3, so those are left out."]}, "run_times": {"this_property": ["Our DFT code, r²SCAN single point, 2 runs (8 atoms): 7 s (54 k-points) and 13 s (256 k-points) on 4 vCPUs (Intel Xeon).", "Our DFT code, r²SCAN single point with band energies, 2 runs (8 atoms, 108 k-points): 5 s (bands at 3 k-points) and 9 s (bands at 51 k-points) on 4 vCPUs.", "Our DFT code, HSE06 single point (8 atoms, 5×5×5 k-mesh): 22 s on 16 vCPUs (AMD EPYC).", "Our DFT code, r²SCAN single point with band energies (8 atoms, 5×5×5 k-mesh, bands at 4 k-points): 6 s on 4 vCPUs (AMD EPYC).", "Our DFT code, r²SCAN DFPT Γ-point phonons, permittivity and Born charges with their ground state (8 atoms, 108 k-points, 9×9×9 k-mesh for the density and further k-points of its own for the field's response): 50 s on 16 vCPUs (AMD EPYC).", "pydefect, finite-size charge corrections, 49 runs: 2 to 3 s each on 4 vCPUs, summing to 2.2 min.", "Its runs, timed or not, include those on the perfect crystal, and the semilocal search for the defect's structures."]}}